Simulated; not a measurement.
{"formula": "C12H8CuMo3N4O11", "space_group": "P-1", "property": "effective masses", "method": {"name": "r²SCAN+rVV10 without spin–orbit coupling or phonons, as the bare bands' conductivity masses, averaged over each edge's carriers at 300 K", "program": "The DFT code and BoltzTraP2 26.3.1"}, "notes": ["A carrier's mass is the harmonic mean over directions.", "The distance to the next band is the least at one k-point, among the states within 0.1 eV of the edge.", "The moments are held in their order, which a real crystal may have lost at 300 K. Another order, even of nearly the same energy, can halve or double a heavy mass.", "Values are capped at 50 mₑ. A heavier mass is only rough, and the interpolation's noise can make it far too light.", "Coordinates of k are in the reciprocal axes of the conventional cell.", "The remaining notes are on the crystal's structure and ground state.", "r²SCAN binds monovalent Cu in oxides too weakly against divalent Cu and the metal, by about 0.1 eV for each Cu atom in our test against measurement. So it makes Cu₂O unstable against CuO and Cu, though the real one is stable.", "Without a U, the gap in r²SCAN+rVV10 of a compound with moments on an open d shell can be several times too narrow.", "r²SCAN+rVV10 can choose the wrong magnetic order, or give one to a crystal that really has none."], "caution": "Some of these results are doubtful; see the notes after them.", "values": {"electron_mass_mₑ": "over 50", "electron_masses_by_direction_mₑ": {"at 3° from a": "over 50", "at 17° from b": "over 50", "normal to the ab plane": "over 50"}, "electron_mass_within_layers_mₑ": "over 50", "electron_density_of_states_mass_mₑ": 18, "effective_density_of_conduction_states_at_300_K_per_cm3": 1.8e+21, "conduction_bottom_at": "zone-boundary point k = (0.5, 0, −0.5)", "distance_to_the_next_conduction_band_of_its_spin_eV": 0.81, "hole_mass_mₑ": "over 50", "hole_masses_by_direction_mₑ": {"at 16° from [011]": 34, "at 7° from [01−1]": "over 50", "normal to the bc plane": "over 50"}, "hole_mass_within_layers_mₑ": 49, "hole_density_of_states_mass_mₑ": 14, "effective_density_of_valence_states_at_300_K_per_cm3": 1.3e+21, "valence_top_at": "zone-boundary point k = (0, 0.5, 0)", "distance_to_the_next_valence_band_of_its_spin_eV": 0.25}, "structure": {"cell": {"a": 8.21, "b": 9.035, "c": 13.191, "alpha": 109.46, "beta": 93.36, "gamma": 110.21}, "sites": [["Cu", "2i", 0.0456, 0.082, 0.3169], ["Mo", "2i", 0.0456, 0.2719, 0.6097], ["Mo", "2i", 0.0482, 0.3335, 0.9411], ["Mo", "2i", 0.0973, 0.4006, 0.1984], ["C", "2i", 0.3, 0.0794, 0.8253], ["C", "2i", 0.3119, 0.0473, 0.6449], ["C", "2i", 0.3315, 0.6877, 0.6623], ["C", "2i", 0.3677, 0.1876, 0.2408], ["C", "2i", 0.3963, 0.7576, 0.8635], ["C", "2i", 0.3962, 0.6789, 0.5667], ["C", "2i", 0.4223, 0.26, 0.4283], ["C", "2i", 0.4173, 0.8391, 0.2276], ["C", "2i", 0.4272, 0.8055, 0.0351], ["C", "2i", 0.452, 0.7508, 0.7605], ["C", "2i", 0.4841, 0.1467, 0.8541], ["C", "2i", 0.4949, 0.1111, 0.667], ["O", "2i", 0.0194, 0.2713, 0.4779], ["O", "2i", 0.0244, 0.2409, 0.2516], ["O", "2i", 0.0363, 0.5721, 0.3018], ["O", "2i", 0.0532, 0.8607, 0.1674], ["O", "2i", 0.0616, 0.5293, 0.0958], ["O", "2i", 0.0738, 0.9386, 0.3966], ["O", "2i", 0.0817, 0.2512, 0.0535], ["O", "2i", 0.2568, 0.4154, 0.92], ["O", "2i", 0.2664, 0.3332, 0.6568], ["O", "2i", 0.3189, 0.4901, 0.2429], ["O", "2i", 0.479, 0.191, 0.0459], ["N", "2i", 0.2172, 0.0301, 0.7224], ["N", "2i", 0.2394, 0.7268, 0.8876], ["N", "2i", 0.2594, 0.759, 0.998], ["N", "2i", 0.3072, 0.1905, 0.3328], ["H", "2i", 0.1906, 0.6479, 0.6606], ["H", "2i", 0.217, 0.0611, 0.8846], ["H", "2i", 0.2373, 0.0078, 0.5635], ["H", "2i", 0.2693, 0.1315, 0.166], ["H", "2i", 0.2748, 0.791, 0.2087], ["H", "2i", 0.3065, 0.6247, 0.4883], ["H", "2i", 0.3669, 0.2655, 0.5015], ["H", "2i", 0.4323, 0.8772, 0.3977]], "relaxed_in": "r²SCAN+rVV10", "starting_structure": "a measured one from the Crystallography Open Database"}, "ground_state": {"method": "r²SCAN+rVV10", "program": "dft", "energy_above_hull_meV_per_atom": 223, "magnetic_order": "antiferromagnetic"}, "notes_on_the_results": {"notes": ["The conduction band comes within 0.02 eV of its bottom at the zone-boundary point k = (0.5, −0.5, 0) too.", "Electrons, whose edge lies at the zone-boundary point k = (0.5, 0, −0.5): 290 mₑ at 3° from a, 2000 at 17° from b and 12000 normal to the ab plane, with a harmonic mean of 750. Within the layers the mass runs from 1300 mₑ at 15° from b to 6200 at 5° from c, with a harmonic mean of 2100. Their band comes within 0.02 eV of that edge at the zone-boundary point k = (0.5, −0.5, 0), where the gap counts as direct. Their density-of-states mass, with all bands and valleys, is 17.5 mₑ. At the edge's own wavevector, the next band of its spin lies 0.86 eV higher. Among the states within 0.1 eV of the edge, that vertical distance falls to about 0.81 eV.", "The valence band comes within 0.02 eV of its top at the zone-boundary point k = (0.5, −0.5, 0) too.", "Holes, whose edge lies at the zone-boundary point k = (0, 0.5, 0): 34.0 mₑ at 16° from [011], 85 at 7° from [01−1] and 3700 normal to the bc plane, with a harmonic mean of 72. Within the layers the mass runs from 34.0 mₑ at 16° from [011] to 85 at 7° from [01−1], with a harmonic mean of 48.6, or 40.5 with the heavier counted as 50. Their band comes within 0.02 eV of that edge at the zone-boundary point k = (0.5, −0.5, 0), where the gap counts as direct. Their density-of-states mass, with all bands and valleys, is 14.1 mₑ. At the edge's own wavevector, the next band of its spin lies 0.30 eV lower. Among the states within 0.1 eV of the edge, that vertical distance falls to about 0.25 eV.", "HSE06 puts the conduction bottom at zone-boundary point k = (0, 0, 0.5), so the electrons' masses may differ from these.", "HSE06 puts the valence top at zone-boundary point k = (0, 0, 0.5), so the holes' masses may differ from these.", "The gap of these bands, 1.60 eV, is well under HSE06's, 3.75, but HSE06 can overstate the gaps of such compounds, so either may be the nearer."], "on_the_method": {"known_error": "We have no test on magnets or on bands as narrow as its electrons' and holes', whose masses depend strongly on the functional, and whose real carriers often hop as small polarons."}}, "run_times": {"this_property": ["r²SCAN+rVV10 single point with band energies, 6 runs (78 atoms, 60 k-points, spin-polarised): from 3.6 min (bands at 38 k-points) to 8.2 min (bands at 160 k-points) on 16 vCPUs (AMD EPYC), summing to 38 min.", "BoltzTraP2, band interpolation and Boltzmann transport (78 atoms, 6 bands, 38 irreducible k-points): 3 s on 4 vCPUs (AMD EPYC).", "Together these used 10 vCPU-hours."]}}